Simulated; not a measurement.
{"material": "amorphous SiO₂/largely crystalline HfO₂ with an oxide layer of 75% Ba and 25% B", "family": "dipole layers between amorphous silica and largely crystalline hafnia", "design": {"dopant": "B", "codopant": "Ba", "share": 75}, "added_cations_1e14_per_cm2": {"B": 1.81, "Ba": 5.44}, "method": "Learned potentials made this structure. NEP89 quenched the two films, and PET-MAD relaxed them, and then, with every mass set to 25 u, melted the middle of the stack at 5000 K, held it at 3200 K for 4.5 ps, cooled it to 1400 K in 9 ps and then to 100 K, and relaxed it. r²SCAN at 500 eV (PAW, Γ point, dipole correction) then relaxed it for up to 12 steps, towards 0.12 eV/Å. Atoms tagged 0 stayed where the potentials put them, and those tagged 2 moved as one body. The undoped stacks' and crystalline oxides' values were calculated beforehand in the DFT code, with the same PAW files. A threshold shift is the vacuum step of a blank, which is the same stack with a layer of HfO₂, less this stack's.", "check_against_measurements": "This method missed its check: for six elements, differences between mean shifts were 0.32 V off, where 0.25 was allowed and predicting no change gives 0.44. That supports a large change's direction, and not its size. The other quantities are unchecked. No measured shift was compared for B. No measured shift was compared for Ba.", "limits": "There is no silicon channel, gate metal or fixed charge, and the layer was put at the interface by hand. The potentials have no explicit long-range electrostatics. PET-MAD's energies favour large dipoles more than r²SCAN's do, so it probably exaggerates differences between layers. The slab's free faces can set its gap. The melt's height is fixed by an assumed volume for each oxide, which the added thickness mostly repeats.", "note": "This is one small glass. Its step scatters from glass to glass by 0.6 to 1.2 V, depending on the layer, so only the mean of many is a prediction. A state's shares are as the DFT code divides it among the atoms, and another division would give other shares.", "zero_of_the_shifts": "The blank only adds HfO₂ to HfO₂, which should shift nothing, yet its vacuum step lies 0.26 ± 0.05 V from that of the stack with no layer, for an unknown cause. So the zero of these shifts is unsure by about that much, and those from the blank were mostly more negative than the measured ones.", "threshold_shift_of_all_cells_V": {"mean": -1.201, "standard_error": 0.093, "cells": 127, "mean_from_the_stack_with_no_layer": -0.94}, "r2SCAN": {"vacuum_step_hafnia_less_silica_eV": -0.85, "slab_gap_eV": 4.098, "highest_filled_state_shares": {"O": 0.93, "Si": 0.01, "Hf": 0.03, "B": 0.0, "Ba": 0.03}, "lowest_empty_state_shares": {"O": 0.4, "Si": 0.0, "Hf": 0.6, "B": 0.0, "Ba": 0.0}, "threshold_shift_V": -0.1, "largest_force_left_eV_per_angstrom": 0.115, "dopants": {"B": {"effective_coordination_number": 2.93, "oxygen_bond_angstrom": 1.371, "share_of_its_oxygens_on_Si": 0.33, "share_of_its_oxygens_on_Hf": 0.5}, "Ba": {"effective_coordination_number": 5.41, "oxygen_bond_angstrom": 2.687, "share_of_its_oxygens_on_Si": 0.46, "share_of_its_oxygens_on_Hf": 0.58}}, "Si_O_Si_bridges": 43, "oxygens_on_one_Si": 10, "O_O_bonds": 0}, "structure_from_the_learned_potentials": {"cell_angstrom": [10.5, 10.5, 29.0], "elements": "O O O O Si O O Si O O O Si O O Si O O Si O O O O O O O O O O Si O Si O Si O O Si O Si O O O O Si O Si O O Si O O Si Si Si O O Si O O O O O Si Si O Si Si O Si Si Si O O O O O O O O O O Hf Hf Hf Hf Hf O Hf O O Hf Hf O O O O O O O O Hf O O O Hf Hf O Hf O O Hf Hf O Hf O O Hf O O O O O O Hf O O Hf Hf Hf O O Hf Hf Hf O Hf O O O O O O O O O B B O Ba O O Ba O O O Ba O Ba O O Ba Ba", "tags": "01000010101100001000110010110110011101110110101010101000111111100011011021212121222121112212122222112212122111122221211112211211211122221111122111111111111111111", "positions_angstrom": [[1.927, 1.31, 7.46], [7.621, 8.996, 11.877], [3.949, 4.829, 5.689], [0.362, 1.265, 5.339], [1.901, 1.433, 5.827], [4.692, 8.739, 5.205], [3.391, 8.296, 12.001], [2.369, 4.428, 5.819], [1.253, 1.268, 12.196], [0.579, 6.617, 7.262], [0.841, 6.609, 11.65], [5.607, 3.518, 13.99], [9.398, 4.539, 7.04], [5.057, 4.369, 7.889], [8.849, 8.543, 5.884], [2.846, 0.21, 5.313], [1.18, 0.072, 9.648], [0.757, 1.27, 8.576], [10.086, 7.746, 5.163], [2.122, 8.178, 5.684], [8.723, 0.877, 11.567], [6.156, 6.812, 11.94], [7.41, 8.107, 5.252], [7.438, 3.297, 8.265], [5.32, 2.613, 9.817], [5.612, 6.641, 6.498], [4.706, 8.223, 9.636], [2.214, 7.376, 9.668], [5.364, 5.053, 6.458], [1.157, 4.366, 13.056], [5.424, 5.448, 11.452], [6.166, 9.104, 7.323], [8.04, 3.655, 6.788], [4.012, 5.952, 10.851], [0.211, 5.415, 9.383], [8.734, 8.371, 9.058], [9.86, 1.13, 7.772], [1.804, 1.177, 10.734], [3.452, 1.087, 10.765], [5.235, 4.481, 12.702], [2.357, 2.89, 5.265], [8.114, 9.835, 9.464], [7.566, 7.41, 11.456], [6.804, 4.389, 5.977], [1.063, 5.94, 13.125], [1.598, 4.3, 7.274], [10.258, 6.434, 13.998], [5.981, 8.136, 6.015], [6.125, 0.485, 11.198], [1.528, 5.65, 5.064], [4.967, 1.109, 10.205], [9.491, 1.085, 6.185], [6.062, 3.785, 9.033], [8.904, 10.156, 5.733], [3.611, 9.394, 7.511], [0.962, 7.053, 5.745], [4.679, 2.22, 13.94], [10.177, 8.053, 9.735], [7.739, 7.32, 9.83], [1.064, 2.41, 9.746], [6.361, 4.828, 10.248], [7.681, 10.383, 10.958], [3.058, 8.115, 13.669], [8.875, 8.168, 7.458], [4.966, 9.235, 8.402], [0.256, 5.11, 7.778], [2.367, 6.627, 13.8], [0.726, 6.859, 10.074], [3.306, 9.262, 5.911], [3.556, 7.499, 10.585], [5.186, 0.239, 8.897], [8.444, 2.309, 5.964], [2.577, 6.595, 23.874], [5.683, 7.6, 18.733], [2.573, 1.346, 23.877], [5.32, 4.371, 15.382], [6.075, 9.035, 23.933], [3.291, 2.839, 17.068], [4.322, 1.385, 21.923], [7.792, 0.478, 18.296], [9.576, 5.224, 22.402], [4.325, 2.638, 23.507], [0.826, 7.887, 23.504], [0.979, 1.373, 19.77], [7.824, 7.888, 23.504], [2.807, 7.62, 19.27], [7.551, 1.718, 19.808], [9.59, 0.472, 20.235], [7.824, 1.388, 21.922], [0.825, 2.637, 23.505], [4.346, 6.394, 19.682], [2.576, 9.035, 23.936], [0.743, 0.296, 18.129], [0.827, 4.109, 22.116], [0.821, 1.386, 21.921], [2.576, 3.786, 23.934], [9.574, 6.592, 23.875], [7.822, 6.637, 21.92], [7.993, 8.566, 19.31], [6.275, 9.515, 18.429], [6.073, 6.594, 23.874], [9.575, 3.783, 23.928], [2.53, 0.091, 20.312], [2.578, 10.474, 22.408], [1.02, 6.734, 19.739], [6.075, 1.345, 23.877], [6.075, 5.224, 22.403], [0.18, 8.163, 18.75], [9.587, 5.754, 20.163], [9.55, 4.441, 18.172], [4.246, 1.112, 19.776], [7.825, 9.36, 22.117], [6.075, 10.474, 22.407], [9.576, 9.032, 23.928], [6.076, 3.786, 23.931], [9.536, 9.737, 18.465], [4.323, 6.635, 21.918], [2.086, 9.277, 14.221], [4.266, 5.026, 18.191], [9.207, 3.629, 16.451], [6.126, 5.523, 20.333], [4.325, 4.108, 22.117], [4.325, 7.886, 23.504], [2.567, 5.256, 20.266], [5.698, 2.481, 19.118], [7.826, 2.638, 23.505], [8.3, 2.319, 15.295], [5.203, 3.319, 17.178], [4.325, 9.358, 22.118], [2.802, 2.544, 19.808], [2.399, 4.01, 18.519], [7.714, 6.622, 19.686], [9.577, 10.473, 22.405], [0.829, 9.36, 22.118], [2.576, 5.223, 22.404], [7.825, 4.11, 22.115], [6.051, 0.117, 20.301], [9.181, 9.449, 16.505], [8.517, 3.286, 19.391], [8.019, 5.79, 17.941], [7.934, 0.236, 14.97], [9.576, 1.341, 23.877], [0.824, 6.634, 21.92], [6.53, 2.157, 16.409], [9.028, 6.86, 13.549], [7.978, 9.814, 15.979], [0.589, 3.037, 18.695], [6.382, 6.738, 15.735], [8.196, 7.592, 14.262], [7.237, 3.254, 13.863], [5.584, 10.342, 13.885], [8.73, 6.543, 12.187], [6.77, 9.287, 16.458], [4.471, 10.392, 18.187], [10.126, 9.984, 13.465], [0.956, 5.48, 18.12], [9.607, 3.234, 11.917], [9.925, 1.976, 14.243], [4.418, 8.135, 14.539], [2.031, 2.492, 14.441], [2.4, 9.067, 17.111]]}, "structure_after_r2SCAN": {"cell_angstrom": [10.5, 10.5, 29.0], "elements": "O O O O Si O O Si O O O Si O O Si O O Si O O O O O O O O O O Si O Si O Si O O Si O Si O O O O Si O Si O O Si O O Si Si Si O O Si O O O O O Si Si O Si Si O Si Si Si O O O O O O O O O O Hf Hf Hf Hf Hf O Hf O O Hf Hf O O O O O O O O Hf O O O Hf Hf O Hf O O Hf Hf O Hf O O Hf O O O O O O Hf O O Hf Hf Hf O O Hf Hf Hf O Hf O O O O O O O O O B B O Ba O O Ba O O O Ba O Ba O O Ba Ba", "tags": "01000010101100001000110010110110011101110110101010101000111111100011011021212121222121112212122222112212122111122221211112211211211122221111122111111111111111111", "positions_angstrom": [[1.927, 1.31, 7.46], [7.66, 8.962, 11.833], [3.949, 4.829, 5.689], [0.362, 1.265, 5.339], [1.901, 1.433, 5.827], [4.692, 8.739, 5.205], [3.404, 8.232, 11.944], [2.369, 4.428, 5.819], [1.265, 1.256, 12.152], [0.579, 6.617, 7.262], [0.848, 6.631, 11.628], [5.607, 3.349, 13.768], [9.398, 4.539, 7.04], [5.057, 4.369, 7.889], [8.849, 8.543, 5.884], [2.846, 0.21, 5.313], [1.185, 0.069, 9.631], [0.757, 1.27, 8.576], [10.086, 7.746, 5.163], [2.122, 8.178, 5.684], [8.753, 0.845, 11.47], [6.132, 6.824, 11.872], [7.41, 8.107, 5.252], [7.438, 3.297, 8.265], [5.358, 2.605, 9.832], [5.612, 6.641, 6.498], [4.71, 8.194, 9.604], [2.21, 7.349, 9.618], [5.364, 5.053, 6.458], [0.985, 4.395, 13.092], [5.437, 5.447, 11.378], [6.166, 9.104, 7.323], [8.04, 3.655, 6.788], [4.014, 5.905, 10.767], [0.199, 5.413, 9.379], [8.725, 8.359, 9.05], [9.86, 1.13, 7.772], [1.825, 1.18, 10.699], [3.459, 1.084, 10.717], [5.287, 4.465, 12.61], [2.357, 2.89, 5.265], [8.077, 9.81, 9.425], [7.568, 7.382, 11.425], [6.804, 4.389, 5.977], [1.006, 5.97, 13.116], [1.598, 4.3, 7.274], [10.256, 6.616, 13.971], [5.981, 8.136, 6.015], [6.129, 0.444, 11.194], [1.528, 5.65, 5.064], [4.987, 1.099, 10.211], [9.491, 1.085, 6.185], [6.067, 3.779, 9.023], [8.904, 10.156, 5.733], [3.611, 9.394, 7.511], [0.962, 7.053, 5.745], [4.57, 2.15, 13.622], [10.176, 8.059, 9.728], [7.748, 7.283, 9.798], [1.073, 2.414, 9.729], [6.397, 4.847, 10.194], [7.677, 10.354, 10.929], [3.082, 8.054, 13.599], [8.875, 8.168, 7.458], [4.966, 9.235, 8.402], [0.256, 5.11, 7.778], [2.36, 6.585, 13.762], [0.721, 6.858, 10.054], [3.306, 9.262, 5.911], [3.558, 7.453, 10.524], [5.193, 0.238, 8.894], [8.444, 2.309, 5.964], [2.636, 6.396, 23.605], [5.723, 7.4, 18.452], [2.632, 1.147, 23.608], [5.415, 4.139, 15.207], [6.134, 8.836, 23.664], [3.305, 2.618, 16.796], [4.381, 1.186, 21.654], [7.864, 0.301, 17.985], [9.635, 5.025, 22.133], [4.385, 2.44, 23.238], [0.886, 7.688, 23.235], [1.034, 1.172, 19.502], [7.883, 7.689, 23.235], [2.863, 7.384, 19.02], [7.637, 1.486, 19.546], [9.637, 0.275, 19.963], [7.884, 1.189, 21.653], [0.885, 2.438, 23.236], [4.409, 6.16, 19.4], [2.635, 8.837, 23.667], [0.782, 0.112, 17.859], [0.886, 3.91, 21.847], [0.88, 1.188, 21.652], [2.635, 3.588, 23.665], [9.633, 6.393, 23.606], [7.882, 6.439, 21.651], [8.037, 8.387, 19.051], [6.333, 9.316, 18.161], [6.133, 6.395, 23.605], [9.635, 3.584, 23.659], [2.59, -0.113, 20.036], [2.637, 10.275, 22.138], [1.075, 6.515, 19.476], [6.134, 1.146, 23.608], [6.134, 5.025, 22.134], [0.238, 7.981, 18.556], [9.639, 5.542, 19.911], [9.57, 4.223, 17.966], [4.304, 0.901, 19.515], [7.884, 9.162, 21.848], [6.134, 10.275, 22.138], [9.635, 8.833, 23.659], [6.135, 3.587, 23.662], [9.592, 9.533, 18.194], [4.382, 6.436, 21.648], [2.149, 9.256, 14.124], [4.318, 4.802, 17.91], [8.978, 3.3, 16.365], [6.188, 5.33, 20.065], [4.384, 3.91, 21.848], [4.384, 7.687, 23.235], [2.625, 5.029, 19.995], [5.779, 2.253, 18.82], [7.885, 2.44, 23.236], [8.237, 2.021, 15.076], [5.223, 3.011, 16.909], [4.384, 9.16, 21.849], [2.868, 2.332, 19.519], [2.441, 3.812, 18.254], [7.774, 6.443, 19.438], [9.636, 10.275, 22.136], [0.888, 9.161, 21.849], [2.635, 5.025, 22.135], [7.884, 3.911, 21.846], [6.116, -0.087, 20.027], [9.278, 9.154, 16.248], [8.584, 3.085, 19.224], [8.091, 5.615, 17.708], [8.026, -0.052, 14.726], [9.635, 1.143, 23.608], [0.884, 6.436, 21.651], [6.321, 1.71, 15.99], [8.974, 6.86, 13.523], [8.073, 9.482, 15.7], [0.639, 2.835, 18.437], [6.27, 6.524, 15.663], [8.051, 7.488, 14.213], [7.21, 2.971, 13.617], [5.538, 10.302, 13.95], [8.718, 6.495, 12.159], [6.86, 9.035, 16.234], [4.528, 10.195, 17.916], [10.22, 9.887, 13.263], [0.988, 5.272, 17.85], [9.565, 3.196, 11.836], [9.906, 1.847, 14.105], [4.414, 8.029, 14.5], [1.991, 2.448, 14.339], [2.432, 8.853, 16.897]]}, "run_times": ["melt and quench of 2 cells with the learned potential PET-MAD, 64 runs (161 atoms): 2,412 to 5,776 s each on 4 vCPUs (AMD EPYC, Intel Xeon).", "r²SCAN relaxation, 127 runs (161 atoms): 145 to 1,361 s each on 16 vCPUs (AMD EPYC, Intel Xeon).", "HSE06 single point, 4 runs (161 atoms): 415 to 1,049 s each on 16 vCPUs (AMD EPYC, Intel Xeon)."]}